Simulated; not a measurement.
{"material": "amorphous Mg₁O₀.₆₁N₀.₂₆ on monolayer WSe₂", "family": "amorphous insulators on monolayer channels", "design": {"channel": "WSe2", "host": "Mg", "guest": null, "share": 0.3, "nitrogen": 0.3}, "what": "one periodic stack of amorphous Mg₁O₀.₆₁N₀.₂₆ and monolayer WSe₂, with two interfaces", "formula": "Mg88W12H8N24O56Se24", "method": "A stack is periodic, with one perfect trigonal prismatic sheet of 12 formula units between the two faces of a film of the insulator. The film was melted and quenched alone by the learned potential PET-MAD, with every mass set to 25 u, and four hydrogens on each face, which extra anions balance (two H₂O in an oxide). Restraints kept it within 21 Å, the anions apart, and each hydrogen on an anion near its face. That potential, with D3's dispersion, laid the sheet on the film and set the stack's height. Then r²SCAN+rVV10 relaxed its atoms for up to about eight steps at Γ, and r²SCAN at one other k-point lined up the sheet and the film's middle by the potentials at their atoms. The insulator's edges are medians over 6 cells of the glass alone, which PET-MAD quenched and r²SCAN relaxed. They are from PBE0 with 1/ε∞ of exact exchange, in one snapshot of PET-MAD's zero-point and 300 K vibrations. The sheet is cut from the 2H crystal, as r²SCAN+rVV10 relaxes that. Its edges are the free sheet's in HSE06, each moved as spin–orbit coupling moves r²SCAN's. The code is our DFT code, but for the crystal, the spin–orbit shifts and the glass's ε∞, which are VASP's.", "check_against_measurements": {"summary": "This method failed its check, against 20 barriers for holes by photoemission on MoS₂ and WS₂ of one or more layers. A change of insulator was 1.31 eV off (root mean square), where 0.5 was allowed and predicting no change gives 1.28. The values were 1.0 eV off, and the worst, one each of TiO₂ and ZnO, 2.5 eV. Three changes of channel on silica were 0.95 eV off, against 0.57. Six conduction edges by internal photoemission were from 0.4 eV too low to 1.4 eV too high. These figures are from before hydrogen was tethered to the anions in the melt. The channel's gap, which the barrier for electrons subtracts, is unchecked, as are the density, the permittivity and the bonds.", "properties": {}}, "caveats": ["The barriers rest on the dipoles of the film's faces, which the potential and the assumed amount of hydrogen set, and the standard errors leave that out. The potential feels no long-range field, and nothing keeps a film unpolarised. So a stack's barriers are for the film's middle, between faces whose own can differ by 2 eV. An insulator that is grown on a sheet may meet it quite differently, and its screening of the sheet's gap isn't included.", "A stack has a gap if r²SCAN gives it over 0.3 eV at its one k-point. The others are averaged in, and the mean is unsound if they are the majority.", "By our own rule, a cell is partly crystallised if its cations' strongest Bragg peak is over half a perfect crystal's. Glassy ones have 0.15 to 0.4 of it, and some lie between.", "The hybrid's gaps of these glasses can miss those of real films by about 2 eV either way. Silica's is 9.9 eV against a measured 8.9 (Afanas'ev and Stesmans, 2000).", "The quick quench leaves defects in some films, such as molecules of water, or silicon with under four anions."], "this_stack": {"electron_barrier_ev": 1.42, "hole_barrier_ev": 0.071, "r2scan_gap_at_one_k_point_ev": 0.619}, "mean_of_all_stacks": {"electron_barrier_ev": 1.495, "hole_barrier_ev": -0.004, "percent_with_a_gap": 75.0}, "partly_crystallised": false, "strongest_bragg_peak_of_the_cations": 0.161, "closest_pair_across_without_hydrogen": {"atoms": "Se–Mg", "angstrom": 2.9}, "hydrogens_on_no_anion": 0, "oxygens_with_two_or_more_hydrogens": 0, "quench_ps": 15.6, "structure_from_learned_potential": {"lattice_angstrom": [[11.424, 0.0, 0.0], [-5.712, 9.894, 0.0], [0.0, 0.0, 27.052]], "sites_fractional": [["W", 0.1384, 0.6551, 0.0594], ["Se", 0.8011, 0.3194, 0.9996], ["Se", 0.8047, 0.3218, 0.1215], ["W", 0.3027, 0.9864, 0.0596], ["Se", 0.971, 0.654, 0.998], ["Se", 0.9698, 0.6555, 0.1189], ["W", 0.1369, 0.1536, 0.0589], ["Se", 0.8034, 0.8214, 0.9975], ["Se", 0.8048, 0.8208, 0.1206], ["W", 0.3039, 0.4868, 0.0593], ["Se", 0.9705, 0.1539, 0.998], ["Se", 0.9717, 0.1548, 0.1212], ["W", 0.4706, 0.8206, 0.0603], ["Se", 0.138, 0.4882, 0.9982], ["Se", 0.1365, 0.4879, 0.1202], ["W", 0.4704, 0.3203, 0.059], ["Se", 0.1384, 0.9878, 0.9971], ["Se", 0.1349, 0.9866, 0.1201], ["W", 0.6382, 0.654, 0.0591], ["Se", 0.3042, 0.3207, 0.9973], ["Se", 0.3032, 0.3194, 0.1203], ["W", 0.8048, 0.9879, 0.0597], ["Se", 0.471, 0.6546, 0.9981], ["Se", 0.4708, 0.6521, 0.1205], ["W", 0.6362, 0.1537, 0.0606], ["Se", 0.3054, 0.8206, 0.9984], ["Se", 0.3032, 0.8206, 0.1215], ["W", 0.8023, 0.4868, 0.0594], ["Se", 0.47, 0.152, 0.9979], ["Se", 0.4683, 0.1539, 0.1216], ["W", 0.9703, 0.8223, 0.0584], ["Se", 0.637, 0.4871, 0.9972], ["Se", 0.6368, 0.4868, 0.1204], ["W", 0.9702, 0.3206, 0.0596], ["Se", 0.6371, 0.9875, 0.9989], ["Se", 0.6385, 0.9874, 0.1213], ["Mg", 0.8903, 0.0842, 0.5555], ["O", 0.5561, 0.8115, 0.2336], ["Mg", 0.3691, 0.0264, 0.5727], ["Mg", 0.8261, 0.431, 0.8966], ["Mg", 0.496, 0.5936, 0.5532], ["Mg", 0.4873, 0.9133, 0.2787], ["Mg", 0.1438, 0.0736, 0.5664], ["N", 0.523, 0.9363, 0.4495], ["N", 0.3826, 0.8439, 0.5837], ["Mg", 0.7823, 0.3606, 0.7243], ["Mg", 0.6958, 0.2288, 0.8086], ["O", 0.1663, 0.5755, 0.8378], ["Mg", 0.4096, 0.72, 0.6461], ["O", 0.0572, 0.6885, 0.2309], ["Mg", 0.2675, 0.3352, 0.2787], ["Mg", 0.4253, 0.09, 0.7814], ["Mg", 0.9179, 0.369, 0.5459], ["O", 0.0859, 0.5488, 0.5328], ["Mg", 0.6249, 0.3333, 0.6093], ["O", 0.3275, 0.298, 0.6916], ["Mg", 0.1821, 0.596, 0.251], ["Mg", 0.5886, 0.8086, 0.4081], ["O", 0.8655, 0.8919, 0.299], ["N", 0.961, 0.4316, 0.6823], ["O", 0.6854, 0.7153, 0.578], ["O", 0.3179, 0.5359, 0.5919], ["O", 0.495, 0.5899, 0.3015], ["Mg", 0.7006, 0.5576, 0.5445], ["Mg", 0.4616, 0.6054, 0.2284], ["Mg", 0.9096, 0.5487, 0.273], ["Mg", 0.2641, 0.0902, 0.6774], ["N", 0.2939, 0.08, 0.5142], ["O", 0.543, 0.1366, 0.6135], ["N", 0.7774, 0.7605, 0.6922], ["O", 0.6939, 0.0124, 0.5444], ["O", 0.6423, 0.3008, 0.8742], ["Mg", 0.2734, 0.6566, 0.5525], ["N", 0.8719, 0.2919, 0.4756], ["O", 0.1449, 0.9559, 0.322], ["N", 0.262, 0.4748, 0.2318], ["Mg", 0.8622, 0.846, 0.5375], ["N", 0.3887, 0.6116, 0.4003], ["Mg", 0.2696, 0.2791, 0.8292], ["N", 0.7981, 0.4498, 0.5657], ["Mg", 0.1335, 0.0126, 0.4702], ["N", 0.5931, 0.8888, 0.3382], ["Mg", 0.8992, 0.9106, 0.7407], ["Mg", 0.4058, 0.2937, 0.5241], ["O", 0.0679, 0.1821, 0.8587], ["N", 0.9523, 0.6247, 0.8749], ["Mg", 0.4615, 0.0939, 0.8797], ["O", 0.9678, 0.1829, 0.6997], ["Mg", 0.6185, 0.9104, 0.818], ["Mg", 0.1597, 0.7172, 0.8845], ["O", 0.6986, 0.1687, 0.731], ["O", 0.9824, 0.6608, 0.7488], ["Mg", 0.4112, 0.0488, 0.4638], ["N", 0.2852, 0.7553, 0.2988], ["N", 0.6944, 0.449, 0.6803], ["O", 0.5522, 0.0431, 0.8254], ["Mg", 0.8666, 0.2663, 0.3947], ["Mg", 0.6676, 0.7745, 0.2879], ["Mg", 0.3167, 0.5524, 0.8169], ["O", 0.8043, 0.165, 0.2858], ["Mg", 0.9879, 0.2916, 0.2741], ["O", 0.036, 0.4374, 0.3889], ["Mg", 0.0127, 0.3483, 0.7395], ["O", 0.2825, 0.9136, 0.8938], ["O", 0.5331, 0.4411, 0.5959], ["O", 0.259, 0.3328, 0.3547], ["O", 0.2081, 0.0042, 0.2278], ["Mg", 0.3859, 0.5232, 0.4654], ["O", 0.0796, 0.1824, 0.281], ["Mg", 0.7763, 0.0618, 0.7164], ["Mg", 0.5424, 0.2651, 0.4053], ["Mg", 0.8032, 0.0271, 0.3284], ["Mg", 0.2046, 0.8928, 0.3854], ["O", 0.9324, 0.9594, 0.5995], ["O", 0.5794, 0.223, 0.4748], ["O", 0.2095, 0.982, 0.6171], ["O", 0.8077, 0.5255, 0.4348], ["N", 0.9273, 0.3205, 0.8986], ["O", 0.2547, 0.2693, 0.5734], ["Mg", 0.5201, 0.864, 0.5178], ["Mg", 0.3584, 0.3983, 0.626], ["Mg", 0.5783, 0.4553, 0.2831], ["Mg", 0.5545, 0.0755, 0.6845], ["O", 0.7119, 0.5948, 0.8037], ["Mg", 0.9859, 0.6383, 0.5564], ["Mg", 0.0016, 0.2098, 0.4628], ["O", 0.3417, 0.1539, 0.8353], ["O", 0.7248, 0.4179, 0.2873], ["O", 0.7949, 0.9775, 0.7765], ["Mg", 0.1763, 0.3741, 0.5483], ["Mg", 0.9521, 0.8223, 0.3448], ["N", 0.1495, 0.7106, 0.4265], ["O", 0.1834, 0.3866, 0.4716], ["Mg", 0.3377, 0.7422, 0.4396], ["Mg", 0.0521, 0.5009, 0.4582], ["Mg", 0.0922, 0.1593, 0.353], ["Mg", 0.4425, 0.4866, 0.363], ["O", 0.9054, 0.7148, 0.5151], ["O", 0.4179, 0.1065, 0.7098], ["Mg", 0.6844, 0.1183, 0.4826], ["Mg", 0.9911, 0.5655, 0.8094], ["Mg", 0.1933, 0.8547, 0.2688], ["Mg", 0.8609, 0.7234, 0.8487], ["O", 0.7294, 0.7679, 0.4244], ["O", 0.8997, 0.367, 0.7923], ["Mg", 0.3417, 0.7893, 0.7614], ["Mg", 0.7491, 0.8595, 0.6324], ["O", 0.5896, 0.3021, 0.7748], ["Mg", 0.5134, 0.3084, 0.7124], ["O", 0.4709, 0.5918, 0.6777], ["N", 0.6185, 0.9192, 0.6666], ["N", 0.3863, 0.073, 0.3894], ["O", 0.6442, 0.6119, 0.2327], ["O", 0.0279, 0.6998, 0.6303], ["N", 0.7269, 0.8315, 0.8645], ["Mg", 0.4083, 0.6984, 0.3332], ["O", 0.2642, 0.8957, 0.7863], ["O", 0.0298, 0.8905, 0.4145], ["Mg", 0.5835, 0.9904, 0.6019], ["Mg", 0.6378, 0.584, 0.6499], ["Mg", 0.0449, 0.3603, 0.8374], ["O", 0.4325, 0.4637, 0.8355], ["Mg", 0.5432, 0.0237, 0.3794], ["Mg", 0.1951, 0.9653, 0.8448], ["Mg", 0.0576, 0.0074, 0.2638], ["Mg", 0.0921, 0.6069, 0.3526], ["O", 0.9919, 0.2698, 0.5777], ["Mg", 0.6614, 0.5746, 0.4359], ["N", 0.4751, 0.722, 0.7827], ["N", 0.9268, 0.1173, 0.3925], ["Mg", 0.199, 0.4326, 0.3958], ["O", 0.6905, 0.2443, 0.3712], ["Mg", 0.9998, 0.8719, 0.6499], ["Mg", 0.3536, 0.4647, 0.7287], ["N", 0.9804, 0.0354, 0.4999], ["Mg", 0.9036, 0.9922, 0.8371], ["Mg", 0.0968, 0.8594, 0.7578], ["O", 0.5846, 0.4456, 0.3741], ["O", 0.4861, 0.0859, 0.2738], ["Mg", 0.7726, 0.4716, 0.3622], ["Mg", 0.2311, 0.8235, 0.6324], ["Mg", 0.3532, 0.1159, 0.3204], ["Mg", 0.8877, 0.9447, 0.4316], ["O", 0.0225, 0.4716, 0.2869], ["Mg", 0.7849, 0.6119, 0.7356], ["Mg", 0.0784, 0.6248, 0.6957], ["Mg", 0.5985, 0.762, 0.7192], ["Mg", 0.9765, 0.2929, 0.6455], ["O", 0.406, 0.2812, 0.2729], ["Mg", 0.5879, 0.6547, 0.8254], ["O", 0.0028, 0.8984, 0.8156], ["Mg", 0.5767, 0.4002, 0.8306], ["O", 0.4102, 0.6751, 0.5053], ["O", 0.2741, 0.7402, 0.6903], ["O", 0.9366, 0.6448, 0.3374], ["N", 0.1853, 0.3628, 0.775], ["Mg", 0.7511, 0.3833, 0.4843], ["Mg", 0.868, 0.5081, 0.639], ["N", 0.5302, 0.4885, 0.4947], ["Mg", 0.3925, 0.1434, 0.2254], ["Mg", 0.1303, 0.1893, 0.725], ["N", 0.086, 0.9934, 0.7118], ["Mg", 0.6793, 0.2282, 0.2956], ["Mg", 0.9698, 0.7067, 0.4459], ["H", 0.0413, 0.709, 0.1978], ["H", 0.2223, 0.4265, 0.1991], ["H", 0.6023, 0.8591, 0.204], ["H", 0.7, 0.6219, 0.2046], ["H", 0.9886, 0.3485, 0.9287], ["H", 0.0605, 0.1818, 0.8943], ["H", 0.8594, 0.2216, 0.9056], ["H", 0.7069, 0.8244, 0.9015]]}, "structure_after_r2scan": {"lattice_angstrom": [[11.424, 0.0, 0.0], [-5.712, 9.894, 0.0], [0.0, 0.0, 27.052]], "sites_fractional": [["W", 0.0827, 0.6225, 0.0597], ["Se", 0.7505, 0.2889, 0.9975], ["Se", 0.7498, 0.2888, 0.1209], ["W", 0.2481, 0.9543, 0.0582], ["Se", 0.9168, 0.6212, 0.9968], ["Se", 0.9138, 0.6221, 0.1202], ["W", 0.0836, 0.1204, 0.0583], ["Se", 0.7501, 0.7888, 0.9965], ["Se", 0.7509, 0.7895, 0.1197], ["W", 0.2509, 0.4557, 0.0593], ["Se", 0.917, 0.1218, 0.9972], ["Se", 0.9171, 0.1212, 0.1204], ["W", 0.4167, 0.7892, 0.0583], ["Se", 0.0856, 0.4582, 0.9983], ["Se", 0.0833, 0.4557, 0.1212], ["W", 0.4167, 0.2895, 0.058], ["Se", 0.0837, 0.9549, 0.9954], ["Se", 0.0824, 0.954, 0.1204], ["W", 0.584, 0.6219, 0.058], ["Se", 0.2495, 0.2894, 0.9966], ["Se", 0.2496, 0.2869, 0.1203], ["W", 0.7496, 0.9556, 0.0583], ["Se", 0.4164, 0.6217, 0.9966], ["Se", 0.4189, 0.6237, 0.1198], ["W", 0.5838, 0.1227, 0.0585], ["Se", 0.2479, 0.7869, 0.9969], ["Se", 0.2512, 0.7901, 0.1207], ["W", 0.7487, 0.4548, 0.0588], ["Se", 0.416, 0.1215, 0.9966], ["Se", 0.4161, 0.1223, 0.1196], ["W", 0.9172, 0.7893, 0.0578], ["Se", 0.5836, 0.4554, 0.9959], ["Se", 0.5819, 0.4546, 0.1202], ["W", 0.9171, 0.2893, 0.0592], ["Se", 0.5829, 0.9557, 0.9962], ["Se", 0.5834, 0.9562, 0.1199], ["Mg", 0.9039, 0.0928, 0.5558], ["O", 0.5653, 0.814, 0.2324], ["Mg", 0.3831, 0.0345, 0.5729], ["Mg", 0.8361, 0.4369, 0.8961], ["Mg", 0.5079, 0.5993, 0.5539], ["Mg", 0.4945, 0.9164, 0.2778], ["Mg", 0.1577, 0.0806, 0.5662], ["N", 0.5347, 0.9424, 0.4501], ["N", 0.3963, 0.8515, 0.5846], ["Mg", 0.8008, 0.3721, 0.7238], ["Mg", 0.7057, 0.2365, 0.8073], ["O", 0.1775, 0.5784, 0.8429], ["Mg", 0.4204, 0.7266, 0.6465], ["O", 0.0637, 0.6915, 0.228], ["Mg", 0.2753, 0.3425, 0.2769], ["Mg", 0.4337, 0.0996, 0.7829], ["Mg", 0.9319, 0.378, 0.5456], ["O", 0.0981, 0.5589, 0.5321], ["Mg", 0.6381, 0.3425, 0.61], ["O", 0.3393, 0.305, 0.6921], ["Mg", 0.192, 0.5981, 0.2498], ["Mg", 0.5989, 0.8137, 0.4078], ["O", 0.8744, 0.8967, 0.2983], ["N", 0.9783, 0.4428, 0.683], ["O", 0.6974, 0.7243, 0.5787], ["O", 0.3288, 0.5414, 0.5925], ["O", 0.502, 0.5935, 0.3008], ["Mg", 0.7132, 0.5654, 0.5446], ["Mg", 0.4742, 0.6104, 0.2283], ["Mg", 0.9187, 0.5512, 0.2706], ["Mg", 0.2773, 0.0984, 0.6782], ["N", 0.3054, 0.0839, 0.5138], ["O", 0.5563, 0.1453, 0.6146], ["N", 0.7878, 0.7681, 0.6938], ["O", 0.7067, 0.0197, 0.5453], ["O", 0.6499, 0.3085, 0.877], ["Mg", 0.2846, 0.6631, 0.5534], ["N", 0.8846, 0.2999, 0.4754], ["O", 0.1565, 0.9631, 0.3199], ["N", 0.276, 0.4825, 0.2276], ["Mg", 0.874, 0.8538, 0.5376], ["N", 0.3995, 0.617, 0.4003], ["Mg", 0.2825, 0.2884, 0.8309], ["N", 0.8115, 0.4584, 0.5663], ["Mg", 0.1457, 0.0211, 0.4692], ["N", 0.6008, 0.8927, 0.3376], ["Mg", 0.9107, 0.9192, 0.7409], ["Mg", 0.4193, 0.2988, 0.5224], ["O", 0.0836, 0.1929, 0.8612], ["N", 0.9678, 0.6341, 0.8787], ["Mg", 0.477, 0.106, 0.8803], ["O", 0.9816, 0.1929, 0.7005], ["Mg", 0.6342, 0.9208, 0.8194], ["Mg", 0.1767, 0.7249, 0.8871], ["O", 0.712, 0.1803, 0.7323], ["O", 0.9959, 0.6705, 0.7512], ["Mg", 0.4236, 0.0546, 0.4636], ["N", 0.2916, 0.7572, 0.2977], ["N", 0.7086, 0.4575, 0.6819], ["O", 0.5663, 0.0522, 0.8269], ["Mg", 0.878, 0.2746, 0.3953], ["Mg", 0.6752, 0.7795, 0.2891], ["Mg", 0.329, 0.5605, 0.8185], ["O", 0.8036, 0.1594, 0.2808], ["Mg", 0.9875, 0.2885, 0.2722], ["O", 0.0477, 0.4449, 0.3873], ["Mg", 0.0272, 0.358, 0.7412], ["O", 0.2994, 0.923, 0.898], ["O", 0.5468, 0.451, 0.5971], ["O", 0.2673, 0.338, 0.3531], ["O", 0.2052, 0.9996, 0.2225], ["Mg", 0.3975, 0.53, 0.4657], ["O", 0.0876, 0.1884, 0.2784], ["Mg", 0.7897, 0.0723, 0.7176], ["Mg", 0.556, 0.2712, 0.4047], ["Mg", 0.8086, 0.0316, 0.3277], ["Mg", 0.2161, 0.9005, 0.3854], ["O", 0.9459, 0.9669, 0.5999], ["O", 0.5917, 0.2305, 0.4745], ["O", 0.2237, 0.9913, 0.6178], ["O", 0.8191, 0.5321, 0.4331], ["N", 0.9172, 0.3095, 0.8981], ["O", 0.269, 0.2762, 0.5724], ["Mg", 0.5327, 0.8702, 0.5185], ["Mg", 0.3698, 0.4037, 0.6258], ["Mg", 0.5863, 0.4565, 0.2834], ["Mg", 0.5672, 0.0836, 0.6856], ["O", 0.7257, 0.6023, 0.8064], ["Mg", 0.9979, 0.6471, 0.5564], ["Mg", 0.0124, 0.216, 0.4622], ["O", 0.3514, 0.1606, 0.8384], ["O", 0.7337, 0.4201, 0.2849], ["O", 0.8126, 0.9911, 0.7784], ["Mg", 0.1891, 0.3801, 0.5479], ["Mg", 0.9625, 0.8272, 0.3438], ["N", 0.1617, 0.7187, 0.4251], ["O", 0.1942, 0.3937, 0.4712], ["Mg", 0.3487, 0.748, 0.4402], ["Mg", 0.0658, 0.5099, 0.4574], ["Mg", 0.0998, 0.1654, 0.3508], ["Mg", 0.4515, 0.4912, 0.3625], ["O", 0.9159, 0.7218, 0.5147], ["O", 0.4294, 0.1126, 0.7111], ["Mg", 0.6968, 0.1255, 0.4833], ["Mg", 0.0071, 0.576, 0.8114], ["Mg", 0.1991, 0.8564, 0.2675], ["Mg", 0.8741, 0.7322, 0.8514], ["O", 0.7417, 0.7741, 0.4218], ["O", 0.9126, 0.3777, 0.7941], ["Mg", 0.3596, 0.8034, 0.762], ["Mg", 0.7625, 0.8678, 0.6334], ["O", 0.5918, 0.3062, 0.7777], ["Mg", 0.5265, 0.3159, 0.7136], ["O", 0.4816, 0.6002, 0.6788], ["N", 0.6319, 0.929, 0.6685], ["N", 0.3985, 0.0793, 0.3893], ["O", 0.6528, 0.6128, 0.2321], ["O", 0.0414, 0.7102, 0.6313], ["N", 0.7424, 0.8403, 0.8662], ["Mg", 0.4163, 0.7036, 0.3333], ["O", 0.2767, 0.9024, 0.7902], ["O", 0.0414, 0.8976, 0.4133], ["Mg", 0.597, 0.9982, 0.603], ["Mg", 0.65, 0.5921, 0.6512], ["Mg", 0.0547, 0.3658, 0.8405], ["O", 0.4447, 0.4736, 0.8394], ["Mg", 0.554, 0.0282, 0.3796], ["Mg", 0.2082, 0.972, 0.8484], ["Mg", 0.0638, 0.0112, 0.2624], ["Mg", 0.1052, 0.6169, 0.3522], ["O", 0.0056, 0.2787, 0.578], ["Mg", 0.6735, 0.5815, 0.4347], ["N", 0.4892, 0.7326, 0.7844], ["N", 0.9356, 0.1241, 0.3908], ["Mg", 0.2092, 0.4376, 0.3954], ["O", 0.7029, 0.2509, 0.3693], ["Mg", 0.0154, 0.8815, 0.6503], ["Mg", 0.3629, 0.4716, 0.7286], ["N", 0.9915, 0.0425, 0.4992], ["Mg", 0.9199, 0.002, 0.8389], ["Mg", 0.1108, 0.8692, 0.7604], ["O", 0.5952, 0.45, 0.3716], ["O", 0.4885, 0.0872, 0.2721], ["Mg", 0.7845, 0.4763, 0.3604], ["Mg", 0.2452, 0.8328, 0.6329], ["Mg", 0.3635, 0.1233, 0.3212], ["Mg", 0.8991, 0.9516, 0.4303], ["O", 0.0287, 0.4703, 0.2822], ["Mg", 0.7977, 0.6208, 0.7373], ["Mg", 0.0912, 0.6366, 0.6971], ["Mg", 0.609, 0.7695, 0.7198], ["Mg", 0.9947, 0.3047, 0.6459], ["O", 0.4109, 0.2838, 0.2714], ["Mg", 0.601, 0.6638, 0.8272], ["O", 0.0182, 0.9063, 0.8193], ["Mg", 0.5865, 0.4089, 0.8329], ["O", 0.4209, 0.681, 0.506], ["O", 0.2876, 0.7513, 0.6919], ["O", 0.9478, 0.6497, 0.3347], ["N", 0.1988, 0.3713, 0.7765], ["Mg", 0.7638, 0.3916, 0.4838], ["Mg", 0.8822, 0.5175, 0.6393], ["N", 0.5429, 0.4958, 0.4943], ["Mg", 0.3899, 0.1413, 0.2254], ["Mg", 0.1425, 0.1967, 0.7262], ["N", 0.0996, 0.0013, 0.7137], ["Mg", 0.6853, 0.23, 0.2935], ["Mg", 0.9817, 0.7137, 0.4455], ["H", 0.0524, 0.7279, 0.1975], ["H", 0.228, 0.4299, 0.1966], ["H", 0.6209, 0.8681, 0.2053], ["H", 0.7163, 0.627, 0.2062], ["H", 0.962, 0.3046, 0.9298], ["H", 0.0783, 0.1894, 0.8969], ["H", 0.8359, 0.2142, 0.8952], ["H", 0.7195, 0.8331, 0.903]]}, "definitions": "The barrier for holes is the channel's valence edge less the insulator's, and that for electrons is the insulator's conduction edge less the channel's. By our own rule, the glass's valence edge passes over one filled level for every 20 anions, which in oxides usually puts it 0.2 to 0.7 eV under the highest, and with nitrogen can put it further. Its conduction edge passes over up to as many empty levels that are spread over fewer than ten atoms.", "run_times": ["r²SCAN and HSE06 on the channel in our DFT code, 2 runs (3 to 12 atoms): 24 to 45 s each on 16 vCPUs (AMD EPYC, Intel Xeon).", "melt, quench and vibrations of the glass with PET-MAD, 6 runs (140 atoms): 3,152 to 3,461 s each on 4 vCPUs (AMD EPYC).", "r²SCAN relaxation of the glass in our DFT code, 6 runs (140 atoms): 93 to 361 s each on 16 vCPUs (AMD EPYC).", "levels of the glass in our DFT code, once with HSE06 and twice with dielectric-dependent PBE0, 6 runs (140 atoms): 344 to 725 s each on 16 vCPUs (AMD EPYC, Intel Xeon).", "melt and quench of the film with PET-MAD, 16 runs (176 atoms): 1,293 to 3,544 s each on 4 vCPUs (AMD EPYC, Intel Xeon).", "relaxation of the sheet on the film with PET-MAD and D3, 16 runs (212 atoms): 464 to 1,231 s each on 4 vCPUs (AMD EPYC, Intel Xeon).", "r²SCAN+rVV10 relaxation of the stack in our DFT code, 16 runs (212 atoms): 99 to 237 s each on 16 vCPUs (AMD EPYC, Intel Xeon)."]}